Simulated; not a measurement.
{"formula": "NiPdCuAu", "space_group": "I-4m2", "property": "magnetic ground state among collinear orders", "method": {"name": "r²SCAN", "program": "dft", "known_error": "On metals of V to Ni other than oxides and halides in our tests, it told rightly whether a magnet has a net moment or is an antiferromagnet in 82 of 96, made strong magnets' net moments 14% too large on average, and gave moments to 13 of 22 that have no magnetic order. Its competing phases and elements may have used any of our builds. Put on one zero, their energies agreed within 0.13 meV per atom in nine of ten, but about one magnetic run in fifty ended in another state."}, "notes": ["The moments are spins alone, and a site's is that within a sphere whose radius is about 0.4 of its atom's shortest bond.", "The values with spin–orbit coupling rest on a further run, with no atom moved and the spins started along c. All the others leave it out.", "Moments that are too large can reverse the polarisation's sign, as they do in iron.", "In our tests r²SCAN made most magnetic metals' net moments too large, a few by over half. A weak moment can be several times too large, and even a large one may not be real."], "caution": "Some of these results are doubtful; see the notes after them.", "structure": {"cell": {"a": 3.942, "c": 7.061}, "sites": [["Ni", "2a", 0, 0, 0], ["Pd", "2c", 0, 0.5, 0.25], ["Cu", "2b", 0, 0, 0.5], ["Au", "2d", 0, 0.5, 0.75]], "relaxed_in": "r²SCAN", "starting_structure": "a calculated one from the Alexandria database"}, "values": {"magnetic_order": "ferromagnetic", "kind_of_order_is_decided_in_this_method": false, "net_moment_μB_per_formula_unit": 1.0, "magnetisation_T": 0.21, "site_moments_μB": {"Ni": [0.94, 0.88], "Pd": [0.13, 0.09], "Au": 0.04}, "spin_polarisation_at_fermi_level_percent": -56, "with_spin_orbit": {"sizes_of_spin_moments_μB": {"Ni": 0.88}, "net_spin_moment_μB_per_formula_unit": 0.96}, "without_it_on_the_same_k_points": {"sizes_of_spin_moments_μB": {"Ni": 0.89}, "net_spin_moment_μB_per_formula_unit": 0.97}, "list_of_orders": [{"order": "spins opposed in 1/4 of the Ni–Ni pairs at 3.94 Å, 1/4 at 4.49 Å and half at 7.04 Å", "energy_meV_per_magnetic_atom": -12.8}, {"order": "spins opposed in half of the Ni–Ni pairs at 3.94 Å, half at 4.49 Å and all at 7.04 Å", "energy_meV_per_magnetic_atom": -1.1}, {"order": "parallel spins", "energy_meV_per_magnetic_atom": 0}, {"order": "spins opposed in all of the Ni–Ni pairs at 3.94 Å, half at 4.49 Å and all at 7.04 Å", "energy_meV_per_magnetic_atom": 0.6}]}, "ground_state": {"method": "r²SCAN", "program": "dft", "energy_above_hull_meV_per_atom": 80}, "notes_on_the_results": {"notes": ["By their coarse meshes of k-points, the list's energies can be several meV off.", "The polarisation is averaged over about 0.1 eV, and is negative since it favours the minority spin.", "The magnetic order is undecided, since an order that lay near or below parallel spins in rougher runs has no final run on this structure. The values are for the lowest that has one.", "This is the lowest state found from 11 collinear starts. The list's distances and energies, per Ni, are from rougher runs with fewer k-points, on the structure to which parallel spins first relaxed. With the two compared states relaxed and with the full k-points, the best other state lies 8.2 meV per Ni higher. The list leaves out further states, from +1.5 up.", "Parallel spins gain 18.2 meV per Ni by a distortion that changes the crystal's symmetry, to which an opposed order led.", "A distortion to a lower symmetry strains the crystal by up to 0.3% and shifts atoms by up to 0.02 Å, which is averaged out in the structure that is given.", "Another order, which lay 1.1 meV per Ni below parallel spins in the rougher runs, has no final run on this state's structure. So their lead may be smaller."]}}